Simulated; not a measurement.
{"formula": "K2CaP2O7", "space_group": "P2_1/c", "property": "elastic stiffness", "method": {"name": "r²SCAN, from the stresses under strains of about 1% with the atoms relaxed, at 0 K", "program": "dft", "known_error": "In our tests of r²SCAN on semiconductors and insulators without moments, the bulk modulus was typically 6% from the measured one (167 crystals), and the shear modulus 4%, mostly too high (57)."}, "notes": ["The constants are the independent ones, in Voigt's notation, with x along a and y in the plane of a and b.", "The first three moduli are a polycrystal's, as Hill's means of Reuss's and Voigt's bounds, and they give the sound speeds and the Debye temperature. The hydrostatic bulk modulus is a single crystal's, in the limit of zero pressure. The minimum conductivity is Cahill's estimate of what vibrations alone would carry in the same solid fully disordered, at high temperature, and isn't the crystal's.", "An elastically stable crystal can still have unstable vibrations.", "The remaining notes are on the crystal's structure and ground state.", "The gap in r²SCAN is typically 20 to 30% too narrow, by our tests."], "values": {"bulk_modulus_GPa": 47.4, "shear_modulus_GPa": 27.0, "young_modulus_GPa": 68.2, "poisson_ratio": 0.26, "elastically_stable": true, "elastic_constants_GPa": {"C11": 107, "C12": 30.0, "C13": 30.4, "C22": 90.5, "C23": 19.7, "C33": 83.3, "C44": 21.5, "C55": 19.4, "C66": 37.2, "C15": 2.2, "C25": -13.0, "C35": -4.7, "C46": -5.4}, "density_g_per_cm3": 2.77, "hydrostatic_bulk_modulus_GPa": 45.8, "bulk_modulus_bounds_GPa": [45.8, 49.0], "shear_modulus_bounds_GPa": [25.1, 29.0], "universal_anisotropy_index": 0.85, "bulk_over_shear_modulus": 1.75, "young_moduli_along_x_y_z_GPa": [86.9, 71.7, 72.4], "linear_compressibilities_along_x_y_z_per_TPa": [4.22, 8.82, 8.81], "longitudinal_sound_speed_km_per_s": 5.49, "transverse_sound_speed_km_per_s": 3.13, "mean_sound_speed_km_per_s": 3.48, "debye_temperature_K": 423, "minimum_lattice_thermal_conductivity_W_per_m_K": 1.1}, "structure": {"cell": {"a": 9.807, "b": 5.681, "c": 14.211, "beta": 117.59}, "sites": [["K", "4e", 0.0092, 0.2358, 0.1353], ["K", "4e", 0.4656, 0.2308, 0.3208], ["Ca", "4e", 0.2685, 0.2379, 0.5194], ["P", "4e", 0.1714, 0.7445, 0.142], ["P", "4e", 0.322, 0.7196, 0.3744], ["O", "4e", -0.0008, 0.7379, 0.0691], ["O", "4e", 0.1806, 0.7051, 0.7583], ["O", "4e", 0.2503, 0.5454, 0.6222], ["O", "4e", 0.2506, 0.5109, 0.1483], ["O", "4e", 0.284, 0.0309, 0.8917], ["O", "4e", 0.3055, 0.6049, 0.9486], ["O", "4e", 0.4695, 0.7406, 0.3651]], "relaxed_in": "r²SCAN", "starting_structure": "a measured one from the Crystallography Open Database"}, "ground_state": {"method": "r²SCAN", "program": "dft", "energy_above_hull_meV_per_atom": 0, "magnetic_order": "none"}, "run_times": {"this_property": ["r²SCAN relaxation in a fixed cell for the elastic constants, 9 runs (48 atoms, 30 k-points): from 30 s to 1.8 min (both of those: 6 steps) on 16 vCPUs, summing to 7.3 min."]}}